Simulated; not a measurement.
{"formula": "Zr4CoCu3", "space_group": "Pmm2", "property": "orbital make-up of the electronic states", "method": {"name": "r²SCAN, with Löwdin's projections of the states", "program": "our DFT code", "known_error": "In our tests on 61 crystals, our DFT code and VASP agreed within 0.05 eV on a centre and 1 point on a share nine times in ten, but another choice of orbitals often changes a share by 10 to 60% of itself, and typically moves a centre by 0.1 eV, or by 0.3 for an early metal's d and 0.7 for a metal's p."}, "notes": ["Our DFT code projects the states on free atoms' orbitals, made orthogonal by Löwdin's method, and our own script averages over energy, so counts and shares are approximate.", "A shell's centre is the mean energy of the middle 80% of its filled states, over all its element's atoms, and its marks are the means around their 10% and 90% points. Its count includes its share of the bonds, so a formally empty shell has one too.", "Energies are from the Fermi level, and states are counted down to −12 eV, or −17 for Zr 4d. A shell may have gaps between its marks, so its centre is a mean and needn't be a level. Weight in a distant band can pull a mark far out, and the centre too.", "Densities of states are of both spins, and are converged to about 5%, except beside narrow peaks and in dips. Those at the Fermi level are averaged over about 0.1 eV, so beside a steep edge they take in its tail.", "The rest of the states lies in shells that aren't named, such as most elements' outer s, or in no orbital, as between the atoms. Most metals' empty p shells aren't projected on, so their neighbours' counts and shares take in part of that weight.", "The remaining notes are on the crystal's structure and ground state.", "r²SCAN puts the magnetic metals Cr, Fe and Co too low in energy beside many of their compounds, so one that has been made can seem unstable, most of all where that element is among its competing phases.", "r²SCAN can give a metal moments that are too large, or that the real one lacks, and can choose the wrong order."], "values": {"filled_shells": {"Zr 4d": {"electrons_per_atom": 3.2, "centre_eV": -1.96, "lower_mark_eV": -4.4, "upper_mark_eV": -0.3}, "Co 3d": {"electrons_per_atom": 7.8, "centre_eV": -2.1, "lower_mark_eV": -3.4, "upper_mark_eV": -1.1}, "Cu 3d": {"electrons_per_atom": 9.6, "centre_eV": -3.67, "lower_mark_eV": -4.3, "upper_mark_eV": -2.8}}, "states_at_the_fermi_level_per_eV_per_atom": 0.63, "mean_states_per_eV_per_atom_in_ranges_from_the_fermi_level": {"−1.5 to 0 eV": 0.86, "−0.3 to 0 eV": 0.79, "0 to 0.3 eV": 0.67, "0 to 1.5 eV": 0.88}, "shares_at_the_fermi_level_percent": {"Zr 4d": 67, "Co 3d": 6, "Cu 3d": 6, "the rest": 20}, "states_at_the_fermi_level_per_eV_per_atom_of_its_element": {"Zr 4d": 0.85, "Co 3d": 0.33, "Cu 3d": 0.1}}, "structure": {"cell": {"a": 3.265, "b": 4.16, "c": 10.171}, "sites": [["Zr", "1a", 0, 0, 0], ["Zr", "1b", 0, 0.5, 0.2984], ["Zr", "1c", 0.5, 0, 0.5178], ["Zr", "1d", 0.5, 0.5, 0.7938], ["Co", "1a", 0, 0, 0.7344], ["Cu", "1b", 0, 0.5, 0.5759], ["Cu", "1c", 0.5, 0, 0.2265], ["Cu", "1d", 0.5, 0.5, 0.0775]], "relaxed_in": "r²SCAN", "starting_structure": "a calculated one from the Alexandria database"}, "ground_state": {"method": "r²SCAN", "program": "our DFT code", "energy_above_hull_meV_per_atom": 35, "magnetic_order": "antiferromagnetic"}, "notes_on_the_results": {"notes": ["Within 1.5 eV of the Fermi level the density of states, per eV and atom and averaged over about 0.1 eV, is highest (1.08) at +0.95 eV. Within 1.5 eV of the Fermi level it is lowest (0.62) at +0.05 eV."]}, "run_times": {"this_property": ["Our DFT code, r²SCAN single point with density of states (16 atoms, 297 k-points, 1,280-point k-mesh for the density of states, spin-polarised): 12 min on 16 vCPUs (AMD EPYC)."]}}